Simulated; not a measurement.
{"property": "XPS core-level shifts at a defect", "host": "Hf₀.₅Zr₀.₅O₂ in hafnia's polar orthorhombic form, with Hf and Zr in alternate (001) planes", "formula": "HfZrO4", "space_group": "Pc", "defect": "an interstitial N", "symbol": "N_i(-1)", "charge": -1, "series": ["Core-level shifts of N in Hf₀.₅Zr₀.₅O₂ in hafnia's polar orthorhombic form, with Hf and Zr in alternate (001) planes", "Core-level shifts of the host's atoms around an interstitial guest in Hf₀.₅Zr₀.₅O₂ in hafnia's polar orthorhombic form, with Hf and Zr in alternate (001) planes"], "method": "Every value is calculated by DFT, and not measured, in the plane-wave PAW program VASP 6.6.1. The cell has 144 sites, on a lattice from r²SCAN in our DFT code, with one mean-value k-point, a cutoff of 410 eV and the PAW files Hf_sv_GW, N, O and Zr_sv. The start is the lowest state of this charge in an earlier search of many sites, shapes and spins, in r²SCAN and HSE06. Its relaxation is in the meta-GGA r²SCAN, as a closed shell. That state's bonds, charges and core levels are used to choose at most three atoms, within 5.5 Å of the defect. On that structure, r²SCAN, the screened hybrid HSE06 and the GGA PBEsol give each one's binding energy as the difference of two total energies (ΔSCF), without and with a whole core hole. Its electron leaves the cell, the valence electrons relax, and the atoms and the other core electrons are held. The hole has no spin, and there is no spin–orbit coupling. Such an energy holds a constant of the PAW file, so only its shift is given, from a reference in the same supercell. Our own code aligns each cell with the perfect one by its far atoms' core levels, and takes out the potential of a charged defect's images, as Kumagai and Oba's point charges (Phys. Rev. B 89, 195205) in the crystal's calculated static permittivity. Bader charges are from critic2, with the smooth valence density summed in the whole density's basins, so they can differ from all-electron ones. The warm-ups start from neutral atoms' density, which in a charged cell draws a harmless warning from VASP's mixer (BRMIX).", "definitions": "A positive shift is to a higher binding energy. It's that between two peaks of one sample, with one Fermi level, in the limit of few defects. A defect that moves the Fermi level also moves all the peaks together, which isn't counted. A charged defect's own potential is counted, with no screening by free carriers or by a nearby defect of the other sign. The initial-state part is from the Kohn–Sham core level in the ground state, and the screening part is the rest, which is negative where the electrons screen the hole better than at the reference. The final state is the one that an SCF with a closed shell reached, and there are no satellites, widths or intensities. Few atoms lie beside a dilute defect, so a shift doesn't show that its peak could be seen. A small v is a vacancy.", "lab_check": "This method missed its lab check, whose mark was a mean miss of 25%. On 36 shifts of a host's atom with one or two known bonds changed, r²SCAN's mean miss was 0.63 eV, or 56% of the measured shifts' mean size (59% in HSE06 and 52% in PBEsol). Of the 34 that were measured at 0.3 eV or more, it gave 33 the right sign and 1 almost no shift, but it gave the smaller shift of Si–H in silicon the wrong sign. All are lines of O, C, Si, Ge or As, so no metal's line was checked, and none was measured at a lone defect in a bulk crystal. They are of the same bond at a surface, at an interface or in a film, where its strain, screening and charge differ. Our shift was too large in 13 of the 14 where our defect was charged (mostly O–H), and too small in 15 of the 22 where it was neutral. On 6 shifts between two forms of a guest, mostly in heavily doped or implanted samples, r²SCAN's mean miss was 2.55 eV (89%), with every sign right. Most of that miss is from two shifts in SiO₂ between forms of opposite charge, which it made about 2.5 times too large.", "known_error": "In our tests in r²SCAN, a cell about twice as large moved 35 shifts at 16 charged defects by a mean 0.02 eV (1.5% of their mean size) and at most 0.08, and 12 shifts at 6 neutral ones by a mean 0.04 eV (6%) and at most 0.15, at a deep defect in silicon. A cutoff of 600 eV with harder PAW files for the light elements moved 20 shifts by a mean 0.01 eV (0.7%). Like atoms' core levels in the perfect cells differ by up to 0.04 eV, and mostly by under 0.01, so a shift of under 0.1 eV means little. Searching 47 defects again, with three times the random moves, found a state that was over 0.1 eV lower at 5 of their 154 stable charges (3%), all in oxides.", "notes": ["A list of an atom's neighbours stops at twelve or fourteen, and may skip mere contacts, so more atoms can lie within its range of lengths.", "In our tests on a few gas molecules, this PAW file for Hf, with its frozen core, made Hf 4f shifts from the HfO₂ molecule's line about 0.3 eV (19%) larger than all-electron ΔSCF's in PySCF."], "lines": [{"line": "N 1s", "atom": "N2", "which": "the defect's own N", "neighbours_in_r²SCAN": "1 O at 1.48 Å, 2 Zr at 2.09 to 2.19 Å and 1 Hf at 2.15 Å", "Bader_charge_in_r²SCAN_e": -0.92, "against": "the line of N_O(-1) in the same crystal", "shift_eV": {"r²SCAN": 2.26, "HSE06": 2.29, "PBEsol": 2.16}, "agreement_between_methods": "The three methods agree on the sign. They span 0.13 eV, or 6% of their mean size.", "parts_in_r²SCAN_eV": {"initial_state": 1.9, "screening": 0.36}, "alignment_and_images_included_in_r²SCAN_eV": 0.05, "reference_sites_in_r²SCAN": [{"neighbours": "2 Hf at 2.09 to 2.18 Å, 2 Zr at 2.10 to 2.17 Å and 4 O at 2.57 to 2.69 Å", "Bader_charge_e": -1.66}]}, {"line": "O 1s", "atom": "O1", "which": "part of the defect itself, on no site of O's own or sharing one", "neighbours_in_r²SCAN": "1 N at 1.48 Å, 3 Zr at 2.22 to 2.77 Å and 2 Hf at 2.36 to 2.87 Å", "Bader_charge_in_r²SCAN_e": -0.93, "against": "the mean line of O's sites in the perfect crystal", "shift_eV": {"r²SCAN": 0.98, "HSE06": 0.97, "PBEsol": 1.06}, "agreement_between_methods": "The three methods agree on the sign. They span 0.09 eV, or 9% of their mean size.", "parts_in_r²SCAN_eV": {"initial_state": 1.09, "screening": -0.11}, "alignment_and_images_included_in_r²SCAN_eV": -0.08, "reference_sites_in_r²SCAN": [{"share": 0.25, "neighbours": "2 Hf at 2.12 to 2.24 Å and 2 Zr at 2.15 to 2.26 Å", "Bader_charge_e": -1.34, "shift_from_the_mean_eV": 0.21}, {"share": 0.25, "neighbours": "2 Hf at 2.13 to 2.25 Å and 2 Zr at 2.13 to 2.26 Å", "Bader_charge_e": -1.34, "shift_from_the_mean_eV": 0.23}, {"share": 0.25, "neighbours": "2 Hf at 2.04 to 2.13 Å and 1 Zr at 2.17 Å", "Bader_charge_e": -1.32, "shift_from_the_mean_eV": -0.22}, {"share": 0.25, "neighbours": "2 Zr at 2.04 to 2.16 Å and 1 Hf at 2.13 Å", "Bader_charge_e": -1.32, "shift_from_the_mean_eV": -0.22}]}, {"line": "Hf 4f", "atom": "Hf4", "which": "the Hf whose bonds the defect changes most, or one of several such, which is on or near a site of its own, 2.2 Å from the nearest part of the defect", "neighbours_in_r²SCAN": "7 O at 2.04 to 2.87 Å and 1 N at 2.15 Å", "Bader_charge_in_r²SCAN_e": 2.61, "against": "the line of Hf in the perfect crystal", "shift_eV": {"r²SCAN": -0.4, "HSE06": -0.4, "PBEsol": -0.37}, "agreement_between_methods": "The three methods agree on the sign. They span 0.03 eV, or 8% of their mean size.", "parts_in_r²SCAN_eV": {"initial_state": -0.31, "screening": -0.09}, "alignment_and_images_included_in_r²SCAN_eV": -0.07, "reference_sites_in_r²SCAN": [{"neighbours": "7 O at 2.04 to 2.25 Å", "Bader_charge_e": 2.66}]}], "structure_in_r²SCAN": {"shape": "One O lies between the sites, with 1 N at 1.48 Å, 3 Zr at 2.22 to 2.77 Å, 1 Hf at 2.36 Å and 7 O at 2.47 to 2.67 Å. One N lies 0.32 Å from a 3-fold site of O, with 1 O at 1.48 Å, 2 Zr at 2.09 to 2.19 Å and 1 Hf at 2.15 Å. Those two atoms are 1.48 Å apart. The site of O that holds N is of kind 4 of 4, which has 2 Zr at 2.04 to 2.16 Å and 1 Hf at 2.13 Å in the perfect crystal.", "largest_force_eV_per_Å": 0.03, "triplet_above_the_closed_shell_at_this_structure_and_k_point_eV": 3.74, "nearest_and_most_shifted_atoms": {"columns": "atom, x, y and z (Å from the defect's middle), Bader charge (e), and initial-state shift (eV; Hf 4f, N 1s, O 1s and Zr 3d) from its own site in the perfect crystal, or for one of the defect's own atoms from its reference", "rows": ["O1 -0.309 -0.350 0.572 -0.93 +1.09", "N2 0.309 0.350 -0.572 -0.92 +1.90", "Zr3 -0.673 1.842 0.506 +2.61 -0.24", "Hf4 -0.335 -0.826 -2.253 +2.61 -0.31", "Zr5 1.901 -0.775 0.422 +2.62 -0.18", "Hf6 -0.305 -0.779 2.897 +2.66 +0.04", "O7 -1.947 -1.815 1.699 -1.33 -0.11", "O8 0.784 -2.280 1.729 -1.33 -0.30", "O9 -1.221 1.008 2.466 -1.31 -0.20", "O10 -1.747 -1.777 -0.948 -1.33 -0.18", "O11 1.477 0.207 2.311 -1.32 -0.06", "O12 1.393 0.250 -2.923 -1.31 -0.10", "O13 0.892 -2.168 -0.897 -1.34 -0.13", "O14 2.883 0.904 -0.321 -1.33 -0.24", "O15 -2.477 0.932 -0.299 -1.32 -0.13", "O16 0.962 2.949 -0.869 -1.32 -0.24", "O17 3.386 -1.759 1.678 -1.35 -0.24", "Hf18 2.313 -3.141 2.930 +2.65 -0.25"]}, "references": {"N_O(-1)": "One N lies on a 4-fold site of O, with 2 Hf at 2.09 to 2.18 Å, 2 Zr at 2.10 to 2.17 Å and 4 O at 2.57 to 2.69 Å. The site of O that holds N is of kind 1 of 4, which has 2 Hf at 2.12 to 2.24 Å and 2 Zr at 2.15 to 2.26 Å in the perfect crystal."}, "primitive_cell_Å": ["0.0000 5.0511 0.0000", "-0.0077 0.0000 5.0781", "5.2654 0.0000 -0.0080"], "supercell_matrix": [[-2, 1, -1], [1, -2, -1], [-1, -2, 1]], "nearest_image_Å": 12.5}, "run_times": ["r²SCAN relaxation in VASP, with core levels and a triplet's single point, 2 runs (144 to 145 atoms): 965 to 1,362 s each on 16 vCPUs (AMD EPYC).", "r²SCAN relaxation of the perfect cell in VASP, with core levels (144 atoms): 748 s on 16 vCPUs (AMD EPYC).", "r²SCAN single point in VASP, and its Bader charges in critic2, 3 runs (144 to 145 atoms): 172 to 322 s each on 16 vCPUs (AMD EPYC, Intel Xeon).", "r²SCAN single points without a core hole and with each, in VASP, from a semilocal warm-up, 4 runs (144 to 145 atoms): 438 to 1,071 s each on 16 vCPUs (AMD EPYC, Intel Xeon).", "HSE06 single point without a core hole, in VASP, from a semilocal warm-up, 3 runs (144 to 145 atoms): 1,276 to 1,847 s each on 16 vCPUs (AMD EPYC).", "HSE06 single point with a core hole, in VASP, from a semilocal warm-up, 9 runs (144 to 145 atoms): 953 to 1,476 s each on 16 vCPUs (AMD EPYC, Intel Xeon).", "PBEsol single points without a core hole and with each, in VASP, from a semilocal warm-up, 4 runs (144 to 145 atoms): 208 to 459 s each on 16 vCPUs (AMD EPYC, Intel Xeon).", "PBEsol single point without a core hole, in VASP, from a semilocal warm-up (144 atoms): 122 s on 16 vCPUs (AMD EPYC)."]}